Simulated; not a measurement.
{"formula": "K3AgMnCl6", "space_group": "R-3c", "property": "band gap", "method": {"name": "HSE06, without phonons or spin–orbit coupling", "program": "dft"}, "notes": ["Excitations within a partly filled d shell can absorb light far below this gap.", "Coordinates of k are in the reciprocal axes of the conventional cell.", "The remaining notes are on the crystal's structure and ground state.", "r²SCAN+U+rVV10 can choose the wrong magnetic order, or give one to a crystal that really has none."], "caution": "The crystal's structure or ground state is in some doubt; see the notes after the results.", "values": {"band_gap_eV": 4.86, "gap_type": "indirect", "valence_top_at": "zone-boundary point k = (0, 1, 0.5)", "conduction_bottom_at": "Γ", "least_direct_gap_eV": 5.07, "least_direct_gap_at": "Γ", "sizes_of_the_largest_moments_within_atomic_spheres_μB": {"Mn": 4.5}}, "structure": {"cell": {"a": 11.92, "c": 13.656}, "sites": [["K", "18e", 0.3802, 0, 0.25], ["Ag", "6a", 0, 0, 0.25], ["Mn", "6b", 0, 0, 0], ["Cl", "36f", 0.0282, 0.1835, 0.3888]], "relaxed_in": "r²SCAN+U+rVV10 (U = 1.7 eV on Mn)", "starting_structure": "a guess, made by putting other elements into another crystal's structure, and relaxing or resizing it with learned potentials"}, "ground_state": {"method": "r²SCAN+U+rVV10", "program": "dft", "energy_above_hull_meV_per_atom": 0, "band_gap_eV": 4.0, "magnetic_order": "antiferromagnetic", "kind_of_order_is_decided_in_this_method": false}, "notes_on_the_results": {"notes": ["The remaining notes are on the crystal's structure and ground state.", "The magnetic order is undecided, since the lowest states are too close to rank with confidence.", "The gap depends on the order: in r²SCAN+U+rVV10 and on the same k-points, another state, with a net moment of 5.0 μB per formula unit, has a gap that is 0.14 eV narrower."], "on_the_method": {"known_error": "We have no test on such salts of divalent manganese, and in our tests on ten ionic halides without moments, to which it gave 4 to 6 eV, HSE06 was 1.1 to 2.6 eV narrower than the measured band gap."}}, "run_times": {"this_property": ["HSE06 single point with band energies (22 atoms, 3×3×3 k-mesh, bands at 3 k-points, spin-polarised): 2.2 min on 16 vCPUs (Intel Xeon)."]}}